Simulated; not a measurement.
{"formula": "SrAl12O19", "space_group": "P6_3/mmc", "property": "vacancy", "of": {"defect": "Sr vacancy", "charge": 0}, "method": {"name": "r²SCAN supercell, relaxed in a fixed cell", "program": "dft", "known_error": "In 25 pure metals the vacancy's energy was 0.3 eV from the measured one on average and up to 1.1 eV off, and five vacancies other than O's in compounds with a gap were 0.2 to 1.1 eV too low; no alloy or metallic compound was checked, and of magnetic compounds only two oxides, whose O vacancies were 0.3 and 0.9 eV too high."}, "notes": ["It is in a supercell of 192 atoms that repeats every 9.7 Å.", "In the compound the chemical potential of Sr is at most its element's, and wherever it is lower, the vacancy costs less by as much.", "Only the neutral defect was calculated, though in a crystal with a gap a charged one may cost less.", "The remaining notes are on the crystal's structure and ground state.", "The gap in r²SCAN is typically 20 to 30% too narrow, by our tests."], "caution": "Some of these results are doubtful; see the notes after them.", "values": {"formation_energy_with_its_atom_put_in_its_element_eV": 10.44, "the_same_with_no_atom_moved_eV": 11.34, "element_as": "fcc Sr (space group Fm-3m, ferromagnetic in r²SCAN, unlike the real metal; the moments lower that metal by about 8 meV per Sr atom)", "change_of_net_moment_muB": null}, "structure": {"cell": {"a": 5.572, "c": 21.923}, "sites": [["Sr", "2c", "1/3", "2/3", 0.25], ["Al", "2a", 0, 0, 0], ["Al", "2b", 0, 0, 0.25], ["Al", "4f", "1/3", "2/3", 0.5284], ["Al", "4f", "1/3", "2/3", 0.6906], ["Al", "12k", 0.1682, 0.3364, 0.1088], ["O", "4e", 0, 0, 0.1495], ["O", "4f", "1/3", "2/3", 0.0543], ["O", "6h", 0.8184, 0.6368, 0.25], ["O", "12k", 0.1548, 0.3096, 0.552], ["O", "12k", 0.4976, 0.9952, 0.1482]], "relaxed_in": "r²SCAN", "starting_structure": "a calculated one from the Materials Project"}, "ground_state": {"method": "r²SCAN", "program": "dft", "energy_above_hull_meV_per_atom": 0, "magnetic_order": "none"}, "notes_on_the_results": {"notes": ["Relaxing moves the nearest atoms: 12 O by 0.07 Å outwards; 3 Al by 0.09 Å inwards.", "It has no moment. A state with 1.9 μB lies 0.09 eV lower in this cell. It was set aside, since it lies higher once each has its estimated correction for band filling. That estimate is rough for such a vacancy, so its moment is unsure. The crystal's gap in r²SCAN is 5.56 eV, and the vacancy leaves 2.0 holes in the valence band or near it. Electrons or holes crowd the band of so small a cell, and an estimate of that, 0.27 eV, has been taken off the energy. Even so, the vacancy's energy can lie 0.5 eV from a lone one's.", "Many real oxides, nitrides and halides trap a hole on one or two anions beside a cation's vacancy, and a functional without exact exchange tends to spread it. So such a vacancy's empty levels may lie much deeper in the gap, and nothing here shows that it is a shallow acceptor.", "A learned potential (PET-OMat) gave DFT its first guess, and found no other low minimum by pushing the atoms around this vacancy. Four further starting structures for DFT had a new bond between two of the vacancy's anions. Those gave no clearly lower form. Also relaxed: the same site from a starting structure with bonded anions, 1.32 eV higher (its largest move is O's 0.83 Å and its shortest new contact is O–O at 1.53 Å); the same site from a starting structure with bonded anions, 1.71 eV higher (its largest move is O's 0.67 Å and its shortest new contact is O–O at 1.55 Å)."]}, "run_times": {"this_property": ["Choice of a supercell: 1 s on 16 vCPUs (Intel Xeon).", "The learned potential PET-OMat, relaxations of a supercell with a vacancy (191 atoms, 1 defect position): 2.9 min on 16 vCPUs (AMD EPYC).", "r²SCAN relaxation in a fixed cell, 9 runs (4 k-points): from 34 s (192 atoms, 6 steps) to 2.3 min (191 atoms, 10 steps) on 16 vCPUs (AMD EPYC), summing to 13 min.", "r²SCAN single point, 13 runs: from 11 s (64 atoms, 54 k-points) to 88 s (191 atoms, 4 k-points, spin-polarised) on 16 vCPUs (AMD EPYC), summing to 14 min.", "r²SCAN single point (64 atoms, 12 k-points): 10 s on 4 vCPUs (AMD EPYC).", "Together these used 7.8 vCPU-hours.", "Its runs, timed or not, include those on the perfect crystal, but not any shared ones behind its element's energy."]}}